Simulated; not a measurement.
{"material": "amorphous SiO₂/largely crystalline HfO₂ with an oxide layer of Ra, at 3.6×10¹⁴ cations/cm²", "family": "thinner and thicker dipole layers between amorphous silica and largely crystalline hafnia", "design": {"dopant": "Ra", "codopant": null, "share": 50, "cations": 4}, "added_cations_1e14_per_cm2": {"Ra": 3.63}, "method": "Learned potentials made this structure. NEP89 quenched the two films, and PET-MAD relaxed them, and then, with every mass set to 25 u, melted the middle of the stack at 5000 K, held it at 3200 K for 4.5 ps, cooled it to 1400 K in 9 ps and then to 100 K, and relaxed it. r²SCAN at 500 eV (PAW, Γ point, dipole correction) then relaxed it for up to 12 steps, towards 0.12 eV/Å. Atoms tagged 0 stayed where the potentials put them, and those tagged 2 moved as one body. The undoped stacks' and crystalline oxides' values were calculated beforehand in the DFT code, with the same PAW files. A threshold shift is the vacuum step of a blank, which is the same stack with a layer of HfO₂, less this stack's. The blank's layer has as many cations as this one. What HSE06 adds to the blank is taken from a blank with eight. No cell was tested for whether bonds still join the silica to the hafnia.", "check_against_measurements": "At this dose the method failed its check. With La, Al and Y, mean shifts from the blank were 0.165 V off, where predicting no shift gives 0.166, though the three came out in the measured order. From the stack with no layer, which wasn't the check's zero, they were 0.05 V off. The measured values were interpolated or scaled from other doses, and the other elements and quantities are unchecked at this one. No measured shift was compared for Ra.", "limits": "There is no silicon channel, gate metal or fixed charge, and the layer was put at the interface by hand. The potentials have no explicit long-range electrostatics. PET-MAD's energies favour large dipoles more than r²SCAN's do, so it probably exaggerates differences between layers. The slab's free faces can set its gap. The melt's height is fixed by an assumed volume for each oxide, which the added thickness mostly repeats.", "note": "This is one small glass. Its step scatters from glass to glass by 0.6 to 1.2 V, depending on the layer, so only the mean of many is a prediction. A state's shares are as the DFT code divides it among the atoms, and another division would give other shares.", "zero_of_the_shifts": "The blank only adds HfO₂ to HfO₂, which should shift nothing, yet its vacuum step lies 0.21 ± 0.05 V from that of the stack with no layer, for an unknown cause. So the zero of these shifts is unsure by about that much, and those from the blank were mostly more negative than the measured ones.", "threshold_shift_of_all_cells_V": {"mean": -0.875, "standard_error": 0.082, "cells": 128, "mean_from_the_stack_with_no_layer": -0.662}, "r2SCAN": {"vacuum_step_hafnia_less_silica_eV": -1.194, "slab_gap_eV": 3.705, "highest_filled_state_shares": {"O": 0.92, "Si": 0.04, "Hf": 0.01, "Ra": 0.03}, "lowest_empty_state_shares": {"O": 0.42, "Si": 0.0, "Hf": 0.58, "Ra": 0.0}, "threshold_shift_V": 0.006, "largest_force_left_eV_per_angstrom": 0.08, "dopants": {"Ra": {"effective_coordination_number": 6.81, "oxygen_bond_angstrom": 2.863, "share_of_its_oxygens_on_Si": 0.58, "share_of_its_oxygens_on_Hf": 0.62}}, "Si_O_Si_bridges": 43, "oxygens_on_one_Si": 10, "O_O_bonds": 0}, "structure_from_the_learned_potentials": {"cell_angstrom": [10.5, 10.5, 29.0], "elements": "O O O O O O Si O O O O O Si Si O O Si O O Si O O Si Si O O O Si O Si Si O O O O O Si O O O Si O O Si Si Si O Si Si Si Si Si O O Si Si O O O O O Si O O Si O O O O O O O Hf O Hf Hf O Hf Hf Hf O Hf O O O O O O O Hf Hf O Hf Hf O O O O Hf O O O Hf O O O O Hf O O O O O Hf O O O Hf Hf Hf O Hf O O O Hf Hf O O O O O O O O O O Hf Hf O O O Hf O O O Ra Ra O O Ra Ra", "tags": "11011101000011110100001111110101011001101010001011111001111110011000000121112121222212212121211121221121211211122111211112222122112212222121112211111111", "positions_angstrom": [[0.716, 6.083, 11.859], [4.332, 0.252, 13.749], [5.738, 10.232, 6.607], [6.75, 6.934, 11.716], [2.944, 5.45, 13.758], [4.291, 0.992, 11.122], [6.43, 6.566, 7.835], [1.014, 3.365, 12.054], [1.25, 0.537, 7.72], [0.655, 1.933, 5.6], [3.642, 8.702, 7.045], [6.142, 5.999, 9.357], [8.769, 0.366, 18.6], [6.071, 5.676, 10.908], [10.045, 1.335, 9.406], [5.481, 9.279, 11.791], [0.728, 7.141, 8.236], [2.2, 1.698, 9.824], [9.621, 7.134, 5.69], [8.644, 1.46, 8.575], [10.139, 5.967, 7.994], [3.02, 0.403, 5.927], [3.728, 6.322, 12.72], [8.678, 9.055, 13.533], [4.908, 7.234, 13.502], [8.567, 2.499, 12.028], [9.566, 5.139, 13.205], [9.913, 7.759, 15.737], [0.461, 9.756, 5.495], [6.026, 8.046, 12.656], [0.999, 1.764, 8.757], [6.923, 4.332, 11.221], [2.16, 6.698, 7.584], [1.249, 7.506, 9.736], [6.462, 1.13, 12.556], [4.944, 6.432, 7.121], [1.363, 0.512, 6.104], [7.786, 2.541, 9.464], [8.811, 10.477, 12.826], [7.773, 0.113, 8.348], [3.322, 0.509, 9.911], [8.379, 9.39, 6.178], [8.996, 0.724, 17.076], [7.14, 9.61, 7.235], [4.124, 10.233, 6.985], [3.674, 7.267, 7.756], [8.079, 1.876, 14.536], [10.28, 2.947, 6.585], [0.045, 4.546, 11.865], [10.29, 6.63, 13.061], [2.71, 7.955, 10.311], [8.196, 3.423, 10.751], [9.486, 4.391, 10.61], [0.056, 8.493, 7.641], [9.87, 8.713, 6.188], [5.092, 0.273, 12.357], [2.97, 7.444, 11.812], [4.631, 5.424, 11.627], [7.145, 0.082, 18.741], [0.38, 7.11, 14.526], [7.108, 8.624, 13.739], [9.252, 5.818, 6.638], [8.962, 2.128, 7.123], [9.361, 7.889, 12.646], [7.989, 1.375, 13.01], [9.746, 4.379, 5.994], [3.961, 7.389, 9.351], [6.796, 8.162, 7.899], [7.65, 5.815, 7.043], [4.055, 0.388, 8.478], [0.745, 3.134, 7.9], [2.701, 9.576, 10.316], [5.179, 6.647, 21.975], [9.307, 9.097, 15.034], [4.937, 3.742, 16.948], [8.118, 5.628, 17.8], [5.178, 2.763, 23.449], [7.244, 8.66, 19.501], [3.428, 4.059, 23.079], [1.909, 1.774, 17.966], [1.679, 2.764, 23.451], [6.93, 9.31, 23.076], [10.429, 0.281, 21.69], [6.928, 2.81, 21.494], [0.025, 2.675, 17.866], [5.181, 8.016, 23.446], [5.178, 10.456, 23.501], [1.267, 0.414, 16.62], [3.427, 2.809, 21.494], [2.18, 9.232, 17.078], [3.429, 9.31, 23.076], [8.819, 1.602, 19.729], [6.926, 4.06, 23.078], [10.171, 3.736, 19.468], [5.091, 1.104, 19.944], [1.738, 3.737, 19.351], [3.429, 0.282, 21.687], [1.906, 8.914, 18.986], [8.677, 6.646, 21.976], [10.432, 8.06, 21.49], [1.987, 1.03, 19.837], [8.577, 4.155, 16.424], [10.429, 9.307, 23.077], [5.043, 3.542, 15.034], [3.43, 5.532, 21.689], [8.653, 7.011, 19.814], [5.042, 3.641, 19.203], [1.678, 6.646, 21.974], [6.984, 7.549, 17.912], [3.117, 2.88, 16.909], [8.094, 4.062, 19.155], [8.679, 8.015, 23.447], [8.678, 10.456, 23.505], [6.63, 2.363, 19.295], [3.627, 5.408, 17.763], [10.194, 5.587, 18.438], [10.43, 2.807, 21.496], [9.45, 2.425, 16.013], [0.16, 7.537, 19.267], [3.447, 4.74, 19.684], [0.56, 2.914, 15.131], [5.18, 1.396, 21.976], [3.43, 8.059, 21.492], [1.678, 5.205, 23.502], [5.178, 5.206, 23.503], [4.964, 7.008, 17.961], [1.679, 1.396, 21.978], [8.68, 2.765, 23.451], [5.16, 8.821, 19.188], [1.692, 6.471, 19.927], [8.675, 5.206, 23.505], [6.927, 5.532, 21.689], [6.139, 5.446, 17.042], [6.932, 8.06, 21.491], [1.678, 8.014, 23.445], [6.931, 0.284, 21.688], [1.68, 10.455, 23.504], [3.619, 10.078, 19.694], [10.428, 4.06, 23.08], [9.3, 9.406, 19.121], [3.514, 0.191, 17.79], [4.909, 6.326, 19.861], [8.681, 1.397, 21.979], [10.426, 5.532, 21.691], [3.798, 8.099, 16.694], [0.434, 7.983, 17.002], [1.526, 5.137, 16.09], [2.785, 2.582, 13.659], [6.338, 2.336, 17.345], [8.797, 6.722, 16.137], [5.798, 0.055, 16.033], [7.024, 4.891, 14.299]]}, "structure_after_r2SCAN": {"cell_angstrom": [10.5, 10.5, 29.0], "elements": "O O O O O O Si O O O O O Si Si O O Si O O Si O O Si Si O O O Si O Si Si O O O O O Si O O O Si O O Si Si Si O Si Si Si Si Si O O Si Si O O O O O Si O O Si O O O O O O O Hf O Hf Hf O Hf Hf Hf O Hf O O O O O O O Hf Hf O Hf Hf O O O O Hf O O O Hf O O O O Hf O O O O O Hf O O O Hf Hf Hf O Hf O O O Hf Hf O O O O O O O O O O Hf Hf O O O Hf O O O Ra Ra O O Ra Ra", "tags": "11011101000011110100001111110101011001101010001011111001111110011000000121112121222212212121211121221121211211122111211112222122112212222121112211111111", "positions_angstrom": [[0.699, 6.025, 11.774], [4.346, 0.122, 13.746], [5.738, 10.232, 6.607], [6.775, 6.824, 11.752], [2.885, 5.379, 13.693], [4.268, 0.92, 11.148], [6.43, 6.566, 7.835], [0.984, 3.306, 11.918], [1.25, 0.537, 7.72], [0.655, 1.933, 5.6], [3.642, 8.702, 7.045], [6.142, 5.999, 9.357], [8.756, 0.149, 18.584], [6.046, 5.626, 10.899], [10.045, 1.334, 9.397], [5.478, 9.163, 11.771], [0.728, 7.141, 8.236], [2.209, 1.687, 9.807], [9.621, 7.134, 5.69], [8.644, 1.46, 8.575], [10.139, 5.967, 7.994], [3.02, 0.403, 5.927], [3.702, 6.27, 12.702], [8.703, 8.968, 13.521], [4.908, 7.136, 13.5], [8.517, 2.452, 12.043], [9.57, 5.071, 13.146], [9.935, 7.608, 15.702], [0.461, 9.756, 5.495], [6.032, 7.95, 12.663], [0.999, 1.764, 8.757], [6.844, 4.248, 11.205], [2.16, 6.698, 7.584], [1.242, 7.497, 9.733], [6.468, 0.997, 12.484], [4.944, 6.432, 7.121], [1.363, 0.512, 6.104], [7.75, 2.5, 9.458], [8.832, 10.401, 12.823], [7.773, 0.113, 8.348], [3.313, 0.488, 9.912], [8.379, 9.39, 6.178], [8.956, 0.533, 17.065], [7.14, 9.61, 7.235], [4.124, 10.233, 6.985], [3.674, 7.267, 7.756], [8.005, 1.735, 14.529], [10.28, 2.947, 6.585], [0.016, 4.494, 11.785], [10.312, 6.548, 13.014], [2.703, 7.94, 10.317], [8.141, 3.367, 10.76], [9.405, 4.352, 10.571], [0.056, 8.493, 7.641], [9.87, 8.713, 6.188], [5.086, 0.155, 12.352], [2.951, 7.435, 11.82], [4.585, 5.413, 11.565], [7.14, -0.144, 18.722], [0.401, 6.976, 14.491], [7.124, 8.55, 13.733], [9.252, 5.818, 6.638], [8.962, 2.128, 7.123], [9.394, 7.824, 12.616], [7.963, 1.277, 12.992], [9.746, 4.379, 5.994], [3.961, 7.389, 9.351], [6.796, 8.162, 7.899], [7.65, 5.815, 7.043], [4.055, 0.388, 8.478], [0.745, 3.134, 7.9], [2.668, 9.562, 10.291], [5.184, 6.418, 21.959], [9.344, 8.967, 15.018], [4.902, 3.559, 16.88], [8.117, 5.413, 17.723], [5.183, 2.534, 23.432], [7.245, 8.439, 19.487], [3.433, 3.83, 23.062], [1.897, 1.572, 17.938], [1.684, 2.535, 23.435], [6.935, 9.081, 23.06], [10.434, 0.051, 21.674], [6.934, 2.58, 21.478], [0.026, 2.504, 17.824], [5.186, 7.786, 23.43], [5.183, 10.227, 23.484], [1.238, 0.196, 16.642], [3.432, 2.58, 21.477], [2.207, 9.042, 17.042], [3.434, 9.081, 23.06], [8.823, 1.378, 19.714], [6.931, 3.83, 23.062], [10.177, 3.545, 19.434], [5.099, 0.893, 19.938], [1.725, 3.543, 19.363], [3.434, 0.052, 21.67], [1.941, 8.687, 18.949], [8.682, 6.417, 21.96], [10.437, 7.831, 21.474], [1.981, 0.823, 19.826], [8.592, 3.99, 16.371], [10.434, 9.078, 23.061], [5.014, 3.414, 14.993], [3.435, 5.303, 21.673], [8.668, 6.815, 19.822], [5.027, 3.439, 19.199], [1.683, 6.416, 21.958], [6.998, 7.342, 17.899], [3.068, 2.721, 16.897], [8.094, 3.854, 19.107], [8.684, 7.786, 23.431], [8.683, 10.227, 23.489], [6.606, 2.182, 19.243], [3.618, 5.237, 17.739], [10.186, 5.395, 18.414], [10.435, 2.578, 21.48], [9.413, 2.228, 15.985], [0.168, 7.333, 19.229], [3.439, 4.555, 19.641], [0.487, 2.67, 15.058], [5.185, 1.167, 21.96], [3.435, 7.83, 21.475], [1.683, 4.976, 23.485], [5.183, 4.976, 23.487], [4.974, 6.815, 17.938], [1.684, 1.167, 21.962], [8.685, 2.536, 23.435], [5.17, 8.61, 19.198], [1.69, 6.264, 19.917], [8.68, 4.976, 23.488], [6.932, 5.303, 21.672], [6.131, 5.246, 17.017], [6.937, 7.831, 21.474], [1.683, 7.785, 23.429], [6.936, 0.055, 21.672], [1.685, 10.226, 23.488], [3.631, 9.882, 19.657], [10.433, 3.83, 23.064], [9.308, 9.193, 19.092], [3.509, 0.012, 17.777], [4.916, 6.116, 19.851], [8.686, 1.168, 21.963], [10.431, 5.303, 21.674], [3.88, 7.962, 16.68], [0.456, 7.79, 16.974], [1.453, 4.905, 16.078], [2.765, 2.475, 13.559], [6.286, 2.139, 17.316], [8.802, 6.582, 16.097], [5.878, -0.165, 16.022], [7.036, 4.775, 14.232]]}, "run_times": ["melt and quench of 2 cells with the learned potential PET-MAD, 64 runs (152 atoms): 1,861 to 4,522 s each on 4 vCPUs (AMD EPYC, Intel Xeon).", "r²SCAN relaxation, 128 runs (152 atoms): 225 to 1,373 s each on 16 vCPUs (AMD EPYC, Intel Xeon).", "HSE06 single point, 4 runs (152 atoms): 377 to 443 s each on 16 vCPUs (AMD EPYC)."]}